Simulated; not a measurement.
{"formula": "Tl3Mn2Br8", "space_group": "C2/m", "property": "orbital make-up of the electronic states", "method": {"name": "r²SCAN+U+rVV10 (U = 1.7 eV on Mn), with Löwdin's projections of the states", "program": "our DFT code", "known_error": "In our tests on eleven compounds of Cr to Ni, VASP's U, which acts on other orbitals than our DFT code's, gave the d states 1 to 9 points more of the valence edge, in one made the lowest empty state another band's, and moved the d states' centre up by up to 0.4 eV and the anion's p down by up to 0.6 in the five where those were compared, while another choice of orbitals often changes a share by 10 to 60% of itself."}, "notes": ["Our DFT code projects the states on free atoms' orbitals, made orthogonal by Löwdin's method, and our own script averages over energy, so counts and shares are approximate.", "A shell's centre is the mean energy of the middle 80% of its filled states, over all its element's atoms, and its marks are the means around their 10% and 90% points. Its count includes its share of the bonds, so a formally empty shell has one too.", "Energies are from the Fermi level, and states are counted down to −12 eV, or −17 for Tl 6s, Tl 6p and Br 4p. A shell may have gaps between its marks, so its centre is a mean and needn't be a level. Weight in a distant band can pull a mark far out, and the centre too.", "The U lowers the filled states of the shell that it acts on and raises the empty ones, so these figures depend on its size.", "Densities of states are of both spins, and are converged to about 5%, except beside narrow peaks and in dips. Those at the Fermi level are averaged over about 0.1 eV, so beside a steep edge they take in its tail.", "The rest of the states lies in shells that aren't named, such as most elements' outer s, or in no orbital, as between the atoms. Most metals' empty p shells aren't projected on, so their neighbours' counts and shares take in part of that weight.", "These states are calculated without spin–orbit coupling, which would split Br 4p and Tl 6p.", "The remaining notes are on the crystal's structure and ground state.", "r²SCAN+U+rVV10 can choose the wrong magnetic order, or give one to a crystal that really has none."], "caution": "The crystal's structure or ground state is in some doubt; see the notes after the results.", "structure": {"cell": {"a": 13.352, "b": 7.569, "c": 9.577, "beta": 115.14}, "sites": [["Tl", "2a", 0, 0, 0], ["Tl", "4i", 0.1659, 0, 0.6001], ["Mn", "4i", 0.3883, 0, 0.2089], ["Br", "4i", 0.2523, 0, 0.3183], ["Br", "4i", 0.3379, 0, 0.931], ["Br", "8j", -0.0037, 0.2336, 0.6993]], "relaxed_in": "r²SCAN+U+rVV10 (U = 1.7 eV on Mn)", "starting_structure": "a calculated one from the Alexandria database"}, "values": {"filled_shells": {"Tl 6s": {"electrons_per_atom": 1.9, "centre_eV": -3.66, "lower_mark_eV": -5.1, "upper_mark_eV": -0.7}, "Tl 6p": {"electrons_per_atom": 0.8, "centre_eV": null, "lower_mark_eV": null, "upper_mark_eV": -1.1}, "Mn 3d": {"electrons_per_atom": 5.2, "centre_eV": -3.23, "lower_mark_eV": -4.0, "upper_mark_eV": -0.9}, "Br 4p": {"electrons_per_atom": 5.5, "centre_eV": -1.77, "lower_mark_eV": -3.8, "upper_mark_eV": -0.7}}, "states_at_the_fermi_level_per_eV_per_atom": 0.35, "mean_states_per_eV_per_atom_in_ranges_from_the_fermi_level": {"−1.5 to 0 eV": 1.22, "−0.3 to 0 eV": 0.43, "0 to 0.3 eV": 0.25, "0 to 1.5 eV": 0.051}, "shares_at_the_fermi_level_percent": {"Br 4p": 69, "Mn 3d": 14, "Tl 6s": 14, "Tl 6p": 1, "the rest": 2}, "states_at_the_fermi_level_per_eV_per_atom_of_its_element": {"Tl 6s": 0.2, "Tl 6p": 0.021, "Mn 3d": 0.33, "Br 4p": 0.39}}, "ground_state": {"method": "r²SCAN+U+rVV10", "program": "our DFT code", "energy_above_hull_meV_per_atom": 128, "magnetic_order": "ferromagnetic"}, "notes_on_the_results": {"notes": ["Part of Tl 6p lies far down, among the s bands, which pull its lower mark down to −14.2 eV, and can pull its centre too, which comes out at −4.57 eV, so neither is given as a value.", "Within 1.5 eV of the Fermi level the density of states, per eV and atom and averaged over about 0.1 eV, is highest (2.15) at −0.95 eV. It stays above half of that from −2.03 to −0.73 eV, which reaches beyond those 1.5 eV. Within 1.5 eV of the Fermi level it is lowest (0.000) at the upper end of that range.", "The remaining notes are on the crystal's structure and ground state.", "The electrons with a U may settle in several states, and this is the lowest that a search found in this cell.", "The crystal comes out as a metal with its U, which suits insulators: a U favours moments, and an order of charges or orbitals that would open a gap can be missed."]}, "run_times": {"this_property": ["Our DFT code, r²SCAN+U+rVV10 single point with density of states (13 atoms, 144 k-points, 968-point k-mesh for the density of states, spin-polarised): 68 s on 16 vCPUs (AMD EPYC)."]}}